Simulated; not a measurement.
{"formula": "Mg6MnN5", "space_group": "P6_3/mcm", "property": "relaxed structure and formation energy", "method": {"name": "r²SCAN", "program": "dft", "known_error": "On compounds other than oxides and halides in our tests, it missed measured formation enthalpies by 0.06 eV per atom and volumes by 1.6% on average. Its competing phases and elements may have used any of our builds. Put on one zero, their energies agreed within 0.13 meV per atom in nine of ten, but about one magnetic run in fifty ended in another state."}, "notes": ["A learned potential took the relaxation's first steps, and DFT finished it. No distortion of lower symmetry was looked for, except any that an order of spins or orbitals brings, so the crystal may be unstable against one.", "The hull is built from a list of measured and predicted phases of these elements, in the same method. Most of those were relaxed by a learned potential and then loosely by DFT, which in a few left the potential's cell as it was.", "In our tests the cohesive energies of 22 transition metals missed by 0.4 eV per atom on average, and a compound carries its elements' errors in proportion.", "A label such as N1 counts that element's sites, in the structure's order.", "The formation energy is relative to hcp Mg, antiferromagnetic δ-Mn (lower in r²SCAN than its usual form) and N₂ molecules.", "Our list of phases has no other structure of this formula, so none was compared.", "r²SCAN can choose the wrong magnetic order, or give one to a crystal that really has none."], "caution": "Some of these results are doubtful; see the notes after them.", "values": {"formation_energy_eV_per_atom": -0.787, "energy_above_hull_meV_per_atom": 100, "cohesive_energy_eV_per_atom": 3.91, "band_gap_eV": 1.67, "gap_is_direct": false, "least_direct_gap_eV": 1.75, "density_g_per_cm3": 3.07, "volume_Å3_per_atom": 12.22, "magnetic_order": "antiferromagnetic", "kind_of_order_is_decided_in_this_method": true, "net_moment_μB_per_formula_unit": 0.0, "dimensions_of_bonding": 3, "is_polar": false, "nearest_neighbours_Å": {"Mn–N": 1.74, "Mg–N": 2.11}, "neighbours": {"Mg": "5 N (2 at 2.11, 1 at 2.14 and 2 at 2.52 Å) [MgN₅ square pyramid]", "Mn": "3 N at 1.74 Å [MnN₃ trigonal plane]", "N1": "6 Mg at 2.11 Å", "N2": "1 Mn at 1.74 Å and 6 Mg (2 at 2.14 and 4 at 2.52 Å)"}, "shortest_distances_of_other_pairs_Å": {"Mg–Mn": 2.7, "Mg–Mg": 2.73}, "lowest_mixture_of_other_formulas": [{"formula": "Mg3N2", "space_group": "Ia-3", "share_of_atoms": 0.729, "formation_energy_eV_per_atom": -0.922, "structure_is_from": "the Materials Project"}, {"formula": "MgMnN2", "space_group": "R-3m", "share_of_atoms": 0.167, "formation_energy_eV_per_atom": -0.854, "structure_is_from": "the Materials Project"}, {"formula": "MgMn2N2", "space_group": "R-3m", "share_of_atoms": 0.104, "formation_energy_eV_per_atom": -0.703, "structure_is_from": "our own calculations"}], "energy_above_that_mixture_meV_per_atom": 100}, "structure": {"cell": {"a": 5.569, "c": 10.917}, "sites": [["Mg", "12k", 0.407, 0, 0.1157], ["Mn", "2a", 0, 0, 0.25], ["N", "4d", "1/3", "2/3", 0], ["N", "6g", 0.6878, 0, 0.25]], "relaxed_in": "r²SCAN", "before_relaxation": {"source": "a guess, made by putting other elements into another crystal's structure, and relaxing or resizing it with learned potentials", "space_group": "P6_3/mcm", "cell": {"a": 5.568, "c": 10.914}, "sites": [["Mg", "12k", 0.4064, 0, 0.116], ["Mn", "2a", 0, 0, 0.25], ["N", "4d", "1/3", "2/3", 0], ["N", "6g", 0.689, 0, 0.25]]}}, "notes_on_the_results": {"notes": ["In a separate calculation of its elastic constants at 0 K, a strain lowered the structure's energy, so it came out mechanically unstable. These values are for it undistorted.", "Through its 5 N, Mg shares a face with 1 Mg, edges with 5 Mg and 1 Mn, and corners with 12 Mg (Mg–N–Mg 102 to 161°) and 1 Mn. Through its 3 N, Mn shares edges with 6 Mg, and corners with 6 Mg.", "The relaxed crystal is itself among the listed phases, one built by analogy with a form of Ca₆MnN₅.", "The band gap is indirect, from L to Γ. The least direct gap lies at Γ.", "Without a U, the gap in r²SCAN of a compound with moments on an open d shell can be several times too narrow."]}, "run_times": {"relaxation_and_ground_state": ["The learned potential PET-OMat, first guess at the structure, which DFT may not use (24 atoms): 10 s on 4 vCPUs (AMD EPYC).", "r²SCAN single point, 5 runs (24 atoms): from 9 s (48 k-points, light settings) to 21 s (48 k-points, spin-polarised, light settings) on 4 vCPUs, summing to 75 s.", "r²SCAN single point, 6 runs (spin-polarised): from 9 s (48 atoms, 24 k-points, light settings) to 14 s (48 atoms, 32 k-points, light settings) on 16 vCPUs (AMD EPYC), summing to 70 s.", "r²SCAN relaxation (24 atoms, 48 k-points, spin-polarised, 5 steps): 12 s on 16 vCPUs (AMD EPYC).", "r²SCAN single point with band energies, 2 runs (24 atoms, 196 k-points, spin-polarised): 18 s (bands at 8 k-points) and 28 s (bands at 37 k-points) on 16 vCPUs (AMD EPYC).", "Together these used 40 vCPU-minutes."]}}